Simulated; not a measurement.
{"formula": "ZrSnO3", "space_group": "R-3", "property": "core-level shift in X-ray photoemission", "of": {"line": "O 1s", "reference": "IrO₂, in space group 136"}, "method": {"name": "r²SCAN without spin–orbit coupling, with a core electron taken out of one atom in a supercell of 40 atoms, and the valence electrons relaxed (ΔSCF). Our own script subtracts the reference crystal's result", "program": "VASP 6.6.1, with our DFT code and pydefect 0.10.1 for a charged supercell's images", "known_error": "In our tests on 16 lines of oxides with a gap, 11 shifts were 0.4 to 1.5 eV above the measured ones, by 1.1 on average, and the others, which were Ti's and those of the narrow-gap Bi₂O₂Se, were up to 0.8 below them."}, "notes": ["The hole leaves the supercell charged. The screening part includes a correction of +0.51 eV for its periodic images, with the electrons' permittivity of 4.1 to 4.8 that our DFT code gives in r²SCAN.", "Counted from the valence band's top, as the known error's measurements of such crystals are too, a shift tells as much of that top as of the atom's charge. Counted from the Fermi level, as most spectra are, the line would lie higher by up to that top's real distance from the conduction band. The top is r²SCAN's, whose error differs between kinds of state, so a small shift between two crystals with unlike tops may be the functional's.", "A positive shift is a higher binding energy than the reference's. The initial-state part is from the level's depth in the ground state, and the screening part is positive where the hole is screened less well than in the reference. Satellites, vibrations and surfaces are left out.", "The level's depth is from the crystal's own cell, and the screening part from two runs of the supercell with the same settings, with the hole and without. There the hole's atom is a species of its own, and the others may have softer PAW files.", "The reference was calculated at its measured structure.", "The remaining notes are on the crystal's structure and ground state.", "The gap in r²SCAN+rVV10 is typically 20 to 30% too narrow, by our tests."], "structure": {"cell": {"a": 5.425, "c": 20.283}, "sites": [["Zr", "6c", 0, 0, 0.1677], ["Sn", "6c", 0, 0, 0.392], ["O", "18f", 0.0017, 0.3425, 0.5542]], "relaxed_in": "r²SCAN+rVV10", "starting_structure": "a calculated one from the Alexandria database"}, "values": {"binding_energy_from_the_valence_band_top_eV": 529.5, "binding_energy_shift_eV": -0.5, "initial_state_part_eV": -1.83, "screening_part_eV": 1.33, "counted_from": "the valence band's top", "reference_counted_from": "the Fermi level"}, "ground_state": {"method": "r²SCAN+rVV10", "program": "our DFT code", "energy_above_hull_meV_per_atom": 165, "magnetic_order": "none"}, "run_times": {"this_property": ["Our DFT code, r²SCAN DFPT permittivity and Born charges with their ground state (10 atoms, 128 k-points, further k-points of its own for the field's response): 11 s on 16 vCPUs (Intel Xeon).", "pydefect, image-charge correction: 1 s on 4 vCPUs (Intel Xeon).", "Its runs, timed or not, include those on its reference."]}}